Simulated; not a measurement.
{"formula": "NbPd14Zn", "space_group": "P4/mmm", "property": "relaxed structure and formation energy", "method": {"name": "r²SCAN", "program": "dft", "known_error": "On alloys and other crystals with few anions or none in our tests, it missed measured formation enthalpies by 0.05 eV per atom and volumes by 1.5% on average. Its competing phases and elements may have used any of our builds. Put on one zero, their energies agreed within 0.13 meV per atom in nine of ten, but about one magnetic run in fifty ended in another state."}, "notes": ["A learned potential took the relaxation's first steps, and DFT finished it. No distortion of lower symmetry was looked for, except any that an order of spins or orbitals brings, so the crystal may be unstable against one.", "The hull is built from a list of measured and predicted phases of these elements, in the same method. Most of those were relaxed by a learned potential and then loosely by DFT, which in a few left the potential's cell as it was.", "In our tests the cohesive energies of 22 transition metals missed by 0.4 eV per atom on average, and a compound carries its elements' errors in proportion.", "The states at the Fermi level are averaged over about 0.1 eV.", "A label such as Pd1 counts that element's sites, in the structure's order.", "The formation energy is relative to bcc Nb, fcc Pd (ferromagnetic in r²SCAN, unlike the real metal; the moments lower that metal by about 10 meV per Pd atom) and hcp Zn.", "Our list of phases has no other structure of this formula, so none was compared."], "values": {"formation_energy_eV_per_atom": -0.227, "energy_above_hull_meV_per_atom": 33, "cohesive_energy_eV_per_atom": 4.31, "band_gap_eV": 0.0, "states_at_fermi_level_per_eV_per_atom": 0.86, "unenhanced_sommerfeld_coefficient_mJ_per_K2_per_mol_of_atoms": 2.02, "density_g_per_cm3": 11.45, "volume_Å3_per_atom": 14.94, "magnetic_order": "none", "dimensions_of_bonding": 3, "is_polar": false, "nearest_neighbours_Å": {"Nb–Pd": 2.72, "Pd–Pd": 2.72, "Pd–Zn": 2.73}, "neighbours": {"Nb": "12 Pd (8 at 2.72 and 4 at 2.78 Å) [cuboctahedron]", "Pd1, Pd2 and Pd3": "12 Pd at 2.78 to 2.80 Å [cuboctahedron]", "Pd4": "8 Pd at 2.72 Å, 2 Nb at 2.78 Å and 2 Zn at 2.78 Å [cuboctahedron]", "Pd5": "1 Nb at 2.72 Å, 10 Pd at 2.72 to 2.80 Å and 1 Zn at 2.73 Å [cuboctahedron]", "Zn": "12 Pd (8 at 2.73 and 4 at 2.78 Å) [cuboctahedron]"}, "shortest_distances_of_other_pairs_Å": {"Nb–Zn": 3.93}, "lowest_mixture_of_other_formulas": [{"formula": "NbPd8", "space_group": "I4/mmm", "share_of_atoms": 0.562, "formation_energy_eV_per_atom": -0.299, "structure_is_from": "OQMD"}, {"formula": "Pd8Zn", "space_group": "I4/mmm", "share_of_atoms": 0.375, "formation_energy_eV_per_atom": -0.166, "structure_is_from": "OQMD"}, {"formula": "Pd2Zn", "space_group": "Pnma", "share_of_atoms": 0.062, "formation_energy_eV_per_atom": -0.48, "structure_is_from": "the Materials Project"}], "energy_above_that_mixture_meV_per_atom": 33}, "structure": {"cell": {"a": 5.56, "c": 7.732}, "sites": [["Nb", "1a", 0, 0, 0], ["Pd", "1b", 0, 0, 0.5], ["Pd", "1d", 0.5, 0.5, 0.5], ["Pd", "2e", 0, 0.5, 0.5], ["Pd", "2f", 0, 0.5, 0], ["Pd", "8r", 0.2491, 0.2491, 0.2434], ["Zn", "1c", 0.5, 0.5, 0]], "relaxed_in": "r²SCAN", "before_relaxation": {"source": "a calculated one from the Alexandria database", "space_group": "P4/mmm", "cell": {"a": 5.631, "c": 7.76}, "sites": [["Nb", "1a", 0, 0, 0], ["Pd", "1b", 0, 0, 0.5], ["Pd", "1d", 0.5, 0.5, 0.5], ["Pd", "2e", 0, 0.5, 0.5], ["Pd", "2f", 0, 0.5, 0], ["Pd", "8r", 0.249, 0.249, 0.2439], ["Zn", "1c", 0.5, 0.5, 0]]}}, "notes_on_the_results": {"notes": ["No lower state came from starting with parallel or opposed spins."]}, "run_times": {"relaxation_and_ground_state": ["The learned potential PET-MAD, first guess at the structure, which DFT may not use (16 atoms): 13 s on 4 vCPUs (Intel Xeon).", "r²SCAN single point, 20 runs (16 atoms): from 17 s (150 k-points, light settings) to 84 s (150 k-points, spin-polarised, light settings) on 4 vCPUs (Intel Xeon), summing to 16 min.", "r²SCAN single point, 3 runs (16 atoms): from 6 s to 18 s (both of those: 150 k-points, spin-polarised, light settings) on 16 vCPUs, summing to 35 s.", "r²SCAN relaxation (16 atoms, 150 k-points, 5 steps): 15 s on 16 vCPUs (Intel Xeon).", "r²SCAN single point with band energies (16 atoms, 245 k-points, bands at 100 k-points): 20 s on 16 vCPUs (Intel Xeon).", "Together these used 82 vCPU-minutes."]}}